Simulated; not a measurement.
{"formula": "La3Cu4As4O2", "space_group": "I4/mmm", "property": "optical response and colour of a metal", "method": {"name": "r²SCAN", "program": "dft", "known_error": "In our tests on 21 metals, its reflectance near 633 nm missed the measured one by 4 percentage points in the median, but by 19 to 28 in copper, TiN and AuAl₂, and in an earlier test by 38 in VN."}, "notes": ["The spectrum is that of independent particles, without local fields or spin–orbit coupling. The free electrons' damping isn't calculated, but taken as 0.1 eV. The transitions between bands are smeared by 0.1 eV, and their lifetimes, which would smooth peaks and dips, are left out.", "A reflectance is a flat surface's at normal incidence, and the colour is that of its mirror reflection in daylight. They and ε are means over polarisations. The film is free-standing and has that mean ε, and the sunlight is AM1.5G. The sphere is far smaller than the wavelength, and a value for a range is a mean over photon energy.", "r²SCAN puts the filled d bands of Cu too high, so any transitions from them begin too low, in a true metal by some tenths of an eV. r²SCAN misplaces the f levels of La, so the transitions from or to them are unreliable.", "The lowest plasmon is taken as the first energy at which ε₁ rises through zero with an ε₂ under 2, or under 5 if that zero is sharp. The strongest peak of energy loss can lie far higher."], "values": {"unscreened_plasma_energy_of_free_electrons_eV": 2.53, "least_unscreened_plasma_energy_over_polarisations_eV": 0.55, "polarisation_of_plasmon_and_onset": "across c", "lowest_plasmon_eV": 1.12, "interband_onset_eV": null, "width_of_clear_window_above_plasmon_eV": 0.0, "reflectance_percent": {"450 nm": 43, "550 nm": 50, "633 nm": 46, "650 nm": 45}, "permittivity_at_633_nm": {"ε1": 20, "ε2": 21}, "interband_ε2": {"0.5 eV": 15, "0.75 eV": 20, "1 eV": 7.9, "1.25 eV": 2.1, "1.5 eV": 3.7, "2 eV": 24, "3 eV": 12, "5 eV": 6.4}, "colour_CIELAB": {"L*": 75, "a*": -4, "b*": 5, "C*": 6}, "sunlight_absorbed_by_an_opaque_piece_percent": 57, "daylight_through_a_10_nm_film_percent": 25, "width_of_hyperbolic_range_eV": 0.14, "absorption_of_a_small_sphere_in_water_um2_per_um3": {"400 to 700 nm": 13, "700 to 1350 nm": 6.3}, "mean_interband_ε2_from_800_to_2500_nm": 10}, "structure": {"cell": {"a": 4.107, "c": 27.975}, "sites": [["La", "2a", 0, 0, 0], ["La", "4e", 0, 0, 0.2932], ["Cu", "8g", 0, 0.5, 0.0968], ["As", "4e", 0, 0, 0.1429], ["As", "4e", 0, 0, 0.4537], ["O", "4d", 0, 0.5, 0.25]], "relaxed_in": "r²SCAN", "starting_structure": "a calculated one, made by putting other elements into a structure from the Materials Project or the Crystallography Open Database and relaxing it with the learned potential PET-OMat"}, "ground_state": {"method": "r²SCAN", "program": "dft", "energy_above_hull_meV_per_atom": 0, "magnetic_order": "none"}, "notes_on_the_results": {"notes": ["The free electrons' plasma energy is 2.53 eV (3.1 across c and 0.5 along c). The plasmon is given for light polarised across c, where the crystal conducts best. With the transitions between bands, the lowest plasmon lies at 1.12 eV, where that polarisation's ε₁ rises through zero and ε₂, with the free electrons' part, is 3.0. With such a loss a zero counts only if its width is under a fifth of its energy, and this one's width is 0.16 eV, which depends on the assumed damping. By axis, the lowest plasmons are: 1.12 eV across c and none under 8 eV (a zero at 3.01 eV is too damped) along c.", "Up to 8 eV, the mean ε₂ of the transitions between bands has local peaks of 22 at 0.7 eV and 27 at 2.1 eV. For light polarised across c, the ε₂ of the transitions between bands is already over 1 at 0.3 eV, the lowest energy that is looked at, so no onset is given. It is over 1 at the plasmon, so no clear window, in which it would stay under 1, opens there.", "At 633 nm, by axis, ε is 11 + 10i across c and 36 + 43i along c. Depending on the polarisation, it reflects 38% across c and 62% along c, a contrast of 23 points by the unrounded values.", "Between 0.5 and 5 eV, a small sphere of it in water absorbs with its most prominent peak at 1.06 eV, where its cross-section for each volume is 20 μm² per μm³ and ε is −2.4 + 3.8i for the polarisation that absorbs most. By 5 eV that cross-section has risen further, to 47. The sphere's plasmon needs ε₁ near −3.5 and a small ε₂.", "From 0.3 eV, the lowest energy that is looked at, to 0.44 eV the crystal is hyperbolic: ε₁ is negative for one polarisation and positive for another, and in both larger in size than ε₂. The loss matters least at 0.32 eV, where ε is −66 + 45i across c and 25 + 17i along c. Its upper end is set by the negative ε₁, and just beyond it ε is −25 + 25i across c."]}, "run_times": {"this_property": ["r²SCAN single point with independent-particle optics (13 atoms, 256 k-points, 128-point k-mesh for the optics, 198 bands, k·p interpolation between the k-points): 2.1 min on 4 vCPUs (AMD EPYC)."]}}